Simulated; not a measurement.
{"formula": "Bi2SnS4", "space_group": "Pnma", "property": "band gap under pressure", "method": {"name": "r²SCAN+rVV10, from cells of slightly less and more volume with the shape and atoms relaxed, at 0 K", "program": "dft", "known_error": "In our tests of r²SCAN on nine mostly stiff crystals without moments, the gap's dE/d ln V was on average 1.0 eV from the measured one and its dE/dP 7 meV per GPa, though a soft crystal's error per GPa can be many times that."}, "notes": ["The remaining notes are on the crystal's structure and ground state.", "The ground state's band edges weren't searched for again with spin–orbit coupling, so its gap with that may be too wide. The ground state's two gaps alone don't show whether spin–orbit coupling has inverted the bands.", "Without spin–orbit coupling, the gap in r²SCAN+rVV10 of a compound of Pb, Bi or Po can be far wider than the real one, as it is in PbTe and Bi₂Te₃.", "With spin–orbit coupling a gap in r²SCAN+rVV10 is usually too narrow, unless the bands are inverted, so it needn't be nearer the real one than the gap without."], "caution": "Some of these results are doubtful; see the notes after them.", "structure": {"cell": {"a": 11.884, "b": 4.042, "c": 14.425}, "sites": [["Bi", "4c", 0.0694, 0.25, 0.1069], ["Bi", "4c", 0.0949, 0.25, 0.5977], ["Sn", "4c", 0.2345, 0.25, 0.8428], ["S", "4c", 0.0221, 0.25, 0.7872], ["S", "4c", 0.0548, 0.25, 0.4069], ["S", "4c", 0.2614, 0.25, 0.2058], ["S", "4c", 0.3441, 0.25, 0.4839]], "relaxed_in": "r²SCAN+rVV10", "starting_structure": "a guess, made by putting other elements into another crystal's structure, and relaxing or resizing it with learned potentials"}, "values": {"gap_slope_with_pressure_meV_per_GPa": null, "gap_slope_with_log_volume_eV": null, "least_direct_gap_slope_with_log_volume_eV": null, "hydrostatic_bulk_modulus_GPa": 33.9}, "ground_state": {"method": "r²SCAN+rVV10", "program": "dft", "energy_above_hull_meV_per_atom": 21, "band_gap_eV": 0.81, "band_gap_with_spin_orbit_eV": 0.45, "magnetic_order": "none"}, "notes_on_the_results": {"notes": ["With 2% less and more volume (steps of 0.02 in ln V), and the shape and atoms relaxed, the pressure changes by +0.86 and −0.50 GPa, which is a bulk modulus of 33.9 GPa. Each 1% of volume changes a by 0.55%, b by 0.06% and c by 0.39%.", "The r²SCAN+rVV10 gap changes by −2 meV when squeezed and by +39 meV when stretched. Those make no single slope. The squeezed side alone gives a dE/d ln V of 0.08 eV and the stretched side 1.93, and neither counts as a result.", "The least direct gap changes by −22 meV when squeezed and by +59 meV when stretched. Those make no single slope. The squeezed side alone gives a dE/d ln V of 1.12 eV and the stretched side 2.93, and neither counts as a result.", "Spin–orbit coupling may invert the bands, and these values, which leave it out, could then be far off.", "The remaining notes are on the crystal's structure and ground state.", "Learned potentials relaxed some other structures of this formula and put them higher, and DFT didn't calculate them, so one may still be lower."]}, "run_times": {"this_property": ["r²SCAN+rVV10 relaxation in a fixed cell, 8 runs (28 atoms, 56 k-points): from 41 s (4 steps) to 83 s (6 steps) on 16 vCPUs (Intel Xeon), summing to 8.2 min.", "r²SCAN+rVV10 single point with band energies, 3 runs (28 atoms, 40 k-points): from 14 s (bands at 17 k-points) to 26 s (bands at 24 k-points) on 16 vCPUs (Intel Xeon), summing to 63 s.", "Together these used 2.5 vCPU-hours."]}}